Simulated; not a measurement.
{"formula": "Zr2V3Ru", "space_group": "P6_3/mmc", "property": "Mössbauer parameters", "of": {"nucleus": "99Ru"}, "method": {"name": "r²SCAN", "program": "dft", "known_error": "In our tests its isomer shifts missed 11 measured ones by 0.06 mm/s on average, of a range of 1.9."}, "notes": ["The parameters are for atoms at rest. Velocities are for the γ ray of 89.4 keV. The coupling is eQVzz, for the excited level's tabulated quadrupole moment Q of +231 mb (Stone, IAEA, INDC(NDS)-0833, 2021).", "The hyperfine field rests on the calculated magnetic order, leaves out its orbital and dipolar parts, which can be as large, and isn't given as a value. In our tests on two oxides, with parallel spins, it was 0.9 and 2.9 times the measured one.", "The isomer shift is against Ru metal, from the density at the nucleus by a straight line that is fitted to the measured shifts of 11 sites. Four of those are complex ions, which we calculated in salts of our own choice. We haven't compared this nucleus's calculated couplings with measured ones.", "The gradients are those of the magnetic state, whose order, uneven filling of the orbitals or slight distortion can give a site a gradient or an asymmetry that the structure's symmetry forbids.", "The remaining notes are on the crystal's structure and ground state.", "A real form can lie above another if it is made at high pressure or temperature. DFT can also misrank two forms, as r²SCAN puts rutile above anatase, and hcp Co above bcc."], "caution": "The crystal's structure or ground state is in some doubt; see the notes after the results.", "values": {"sites": {"Ru": {"isomer_shift_mm_per_s": 0.34, "quadrupole_coupling_mm_per_s": 0.76, "Vzz_1e21_V_per_m2": 9.79, "asymmetry": 0.01, "Vzz_axis": "along c", "contact_hyperfine_field_T": null}}}, "structure": {"cell": {"a": 5.286, "c": 8.177}, "sites": [["Zr", "4f", "1/3", "2/3", 0.0597], ["V", "6h", 0.8314, 0.6628, 0.25], ["Ru", "2a", 0, 0, 0]], "relaxed_in": "r²SCAN", "starting_structure": "a calculated one from the Materials Project"}, "ground_state": {"method": "r²SCAN", "program": "dft", "energy_above_hull_meV_per_atom": 11, "magnetic_order": "antiferromagnetic", "kind_of_order_is_decided_in_this_method": false}, "notes_on_the_results": {"notes": ["At Ru the calculation gives a contact hyperfine field of zero.", "By Löwdin's projections, Ru's d orbitals hold 7.38 electrons, and dxy + dx²−y² − (dxz + dyz)/2 − dz² is −0.05, with z along the axis of Vzz. These counts move charge from anions to cations, so they compare only between sites with like neighbours, and to about 0.03 electron. A positive imbalance makes Vzz more positive, but uneven p orbitals, which aren't counted, often outweigh it.", "The remaining notes are on the crystal's structure and ground state.", "The crystal lies 11 meV per atom above another structure of this formula, one built by analogy with a form of Zr₂V₃Fe, in space group R-3m.", "The magnetic order is undecided, since the lowest states are too close to rank with confidence. DFT often gives a metal weak moments that the real one lacks, so this one's may not be real."]}, "run_times": {"this_property": ["r²SCAN single point with electric field gradients, 2 runs (12 atoms, spin-polarised): 92 s (500 k-points) and 2.5 min (1,008 k-points) on 16 vCPUs (AMD EPYC).", "r²SCAN single point (12 atoms, 600 k-points, spin-polarised): 2.0 min on 16 vCPUs (AMD EPYC).", "Together these used 96 vCPU-minutes."]}}